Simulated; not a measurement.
{"material": "amorphous SiO₂/largely crystalline HfO₂ with an oxide layer of 75% Pa and 25% B", "family": "dipole layers between amorphous silica and largely crystalline hafnia", "design": {"dopant": "B", "codopant": "Pa", "share": 75}, "added_cations_1e14_per_cm2": {"B": 1.81, "Pa": 5.44}, "method": "Learned potentials made this structure. NEP89 quenched the two films, and PET-MAD relaxed them, and then, with every mass set to 25 u, melted the middle of the stack at 5000 K, held it at 3200 K for 4.5 ps, cooled it to 1400 K in 9 ps and then to 100 K, and relaxed it. r²SCAN at 500 eV (PAW, Γ point, dipole correction) then relaxed it for up to 12 steps, towards 0.12 eV/Å. Atoms tagged 0 stayed where the potentials put them, and those tagged 2 moved as one body. The undoped stacks' and crystalline oxides' values were calculated beforehand in the DFT code, with the same PAW files. A threshold shift is the vacuum step of a blank, which is the same stack with a layer of HfO₂, less this stack's.", "check_against_measurements": "This method missed its check: for six elements, differences between mean shifts were 0.32 V off, where 0.25 was allowed and predicting no change gives 0.44. That supports a large change's direction, and not its size. The other quantities are unchecked. No measured shift was compared for B. No measured shift was compared for Pa.", "limits": "There is no silicon channel, gate metal or fixed charge, and the layer was put at the interface by hand. The potentials have no explicit long-range electrostatics. PET-MAD's energies favour large dipoles more than r²SCAN's do, so it probably exaggerates differences between layers. The slab's free faces can set its gap. The melt's height is fixed by an assumed volume for each oxide, which the added thickness mostly repeats.", "note": "This is one small glass. Its step scatters from glass to glass by 0.6 to 1.2 V, depending on the layer, so only the mean of many is a prediction. A state's shares are as the DFT code divides it among the atoms, and another division would give other shares.", "zero_of_the_shifts": "The blank only adds HfO₂ to HfO₂, which should shift nothing, yet its vacuum step lies 0.26 ± 0.05 V from that of the stack with no layer, for an unknown cause. So the zero of these shifts is unsure by about that much, and those from the blank were mostly more negative than the measured ones. This layer's mean shift is negative from the blank and positive from the stack with no layer, so the calculation doesn't show which way it moves a threshold.", "threshold_shift_of_all_cells_V": {"mean": -0.244, "standard_error": 0.064, "cells": 126, "mean_from_the_stack_with_no_layer": 0.022}, "r2SCAN": {"vacuum_step_hafnia_less_silica_eV": -0.727, "slab_gap_eV": 2.136, "highest_filled_state_shares": {"Si": 0.0, "O": 0.74, "Hf": 0.02, "Pa": 0.24, "B": 0.0}, "lowest_empty_state_shares": {"Si": 0.0, "O": 0.13, "Hf": 0.0, "Pa": 0.86, "B": 0.0}, "threshold_shift_V": -1.052, "largest_force_left_eV_per_angstrom": 0.075, "dopants": {"B": {"effective_coordination_number": 2.96, "oxygen_bond_angstrom": 1.373, "share_of_its_oxygens_on_Si": 0.33, "share_of_its_oxygens_on_Hf": 0.33}, "Pa": {"effective_coordination_number": 5.46, "oxygen_bond_angstrom": 2.171, "share_of_its_oxygens_on_Si": 0.23, "share_of_its_oxygens_on_Hf": 0.67}}, "Si_O_Si_bridges": 44, "oxygens_on_one_Si": 8, "O_O_bonds": 0}, "structure_from_the_learned_potentials": {"cell_angstrom": [10.5, 10.5, 30.0], "elements": "Si O O Si O O O O O O O O O O Si O O O O Si O Si O Si O O O Si O O Si O Si Si O O O O O Si O O Si Si Si Si Si O O O O O O Si Si O O O Si Si Si Si O O O O O O Si Si O O O O O Hf O O Hf Hf O O O Hf Hf O Hf O Hf O O Hf O O O O O O O O O O Hf Hf O Hf O Hf Hf Hf O O Hf O O O O O O O O Hf O O O O O O Hf O O Hf O Hf Hf O Hf O Hf Hf Hf O O O O Pa O O B B Pa O O O O O O O O Pa O Pa O O Pa O Pa O O O", "tags": "01100000110010110111111101010010011001101110101111100110110000110000011012222112121222122211122222122121112111112111221112112121122211112221212211111111111111111111111111", "positions_angstrom": [[5.218, 5.362, 8.258], [1.071, 6.2, 11.945], [8.006, 3.876, 9.273], [4.324, 3.213, 6.369], [1.137, 1.319, 6.185], [6.629, 0.207, 6.387], [0.399, 10.289, 8.339], [4.559, 6.758, 7.699], [9.645, 5.376, 10.524], [5.615, 10.19, 14.393], [2.836, 3.386, 5.727], [2.194, 7.564, 6.915], [1.057, 8.181, 10.031], [7.838, 1.337, 8.504], [1.27, 2.68, 9.596], [7.792, 6.661, 9.322], [4.456, 1.588, 6.498], [9.262, 9.301, 10.29], [6.832, 6.493, 11.73], [8.381, 1.021, 13.676], [5.423, 5.683, 9.808], [4.677, 9.536, 9.614], [4.137, 10.27, 10.935], [6.41, 2.44, 11.976], [0.028, 6.51, 5.766], [6.66, 6.596, 17.048], [10.154, 7.907, 7.92], [1.305, 7.736, 11.573], [5.563, 3.87, 5.493], [4.366, 4.037, 7.792], [10.137, 3.589, 14.18], [4.326, 9.26, 6.546], [7.028, 4.199, 6.195], [8.724, 5.322, 9.204], [8.105, 8.619, 12.711], [3.38, 8.829, 8.911], [7.637, 2.713, 6.403], [5.798, 8.375, 9.97], [3.046, 0.968, 12.892], [1.472, 2.885, 6.463], [1.395, 4.086, 10.382], [9.277, 0.394, 12.465], [6.463, 6.901, 10.22], [0.607, 7.782, 6.597], [0.401, 4.856, 11.394], [0.201, 0.11, 6.718], [9.337, 9.356, 11.959], [6.36, 3.983, 12.46], [6.956, 9.228, 16.814], [6.88, 1.493, 13.209], [4.734, 2.436, 19.567], [1.792, 2.91, 8.055], [9.182, 0.542, 6.406], [6.019, 5.515, 12.764], [8.472, 2.364, 9.603], [9.522, 5.233, 7.816], [4.922, 2.154, 11.38], [2.354, 1.703, 10.363], [10.381, 8.952, 9.152], [7.81, 1.194, 6.903], [5.103, 0.162, 6.939], [3.623, 8.076, 7.485], [10.139, 2.27, 9.664], [7.62, 2.096, 10.943], [5.194, 0.178, 8.547], [0.514, 9.245, 5.882], [6.644, 5.122, 7.49], [0.252, 3.848, 5.99], [9.777, 5.136, 6.229], [3.565, 1.254, 11.379], [0.041, 3.894, 12.636], [8.309, 4.967, 5.507], [6.997, 9.888, 20.735], [5.31, 8.657, 22.682], [5.311, 5.938, 22.498], [1.813, 7.193, 24.08], [1.812, 5.939, 22.498], [9.459, 4.932, 14.795], [1.86, 9.416, 16.698], [5.308, 1.937, 24.071], [3.585, 10.358, 20.836], [3.558, 0.644, 24.436], [10.2, 1.461, 18.994], [7.059, 9.775, 22.968], [0.06, 4.53, 22.986], [1.807, 3.412, 22.689], [6.764, 8.724, 18.959], [7.057, 3.085, 24.506], [8.807, 1.938, 24.074], [8.81, 3.416, 22.693], [4.89, 7.911, 15.464], [1.826, 4.362, 20.286], [5.09, 5.258, 18.774], [7.059, 8.339, 24.502], [1.803, 0.689, 22.485], [8.814, 5.944, 22.504], [8.807, 0.69, 22.485], [1.812, 8.66, 22.682], [7.085, 7.164, 20.216], [0.058, 3.084, 24.507], [5.308, 0.687, 22.484], [7.273, 1.902, 20.012], [3.56, 4.527, 22.978], [1.757, 0.603, 20.29], [10.227, 7.385, 20.352], [6.227, 3.638, 19.312], [3.562, 8.341, 24.501], [8.809, 5.984, 20.376], [9.1, 9.53, 16.66], [0.45, 2.094, 17.216], [9.315, 3.278, 16.983], [3.07, 7.279, 20.407], [5.311, 7.191, 24.081], [0.16, 8.344, 17.289], [3.526, 10.498, 16.019], [8.66, 7.753, 15.582], [7.057, 0.643, 24.441], [3.563, 5.896, 24.453], [2.773, 7.711, 17.365], [8.646, 9.643, 18.67], [9.066, 2.38, 14.194], [3.561, 9.776, 22.964], [1.912, 9.951, 18.671], [5.182, 2.306, 15.834], [7.061, 5.896, 24.458], [5.544, 10.416, 18.577], [8.811, 8.662, 22.69], [10.408, 4.612, 20.881], [8.837, 0.56, 20.15], [5.31, 3.412, 22.686], [0.068, 5.897, 24.461], [1.807, 1.937, 24.073], [4.425, 5.943, 12.495], [5.371, 0.795, 20.375], [4.917, 6.426, 20.383], [0.256, 0.31, 16.359], [0.062, 9.778, 22.966], [0.055, 0.643, 24.441], [8.813, 7.194, 24.086], [4.553, 6.663, 17.078], [7.06, 4.53, 22.983], [7.092, 3.611, 17.459], [3.558, 3.085, 24.502], [0.065, 8.34, 24.5], [3.688, 4.743, 20.93], [8.318, 5.626, 16.424], [1.933, 8.83, 14.738], [0.064, 10.139, 20.885], [4.095, 7.251, 12.422], [8.096, 2.684, 17.185], [1.414, 7.581, 19.19], [5.004, 7.814, 18.829], [0.286, 8.71, 12.386], [1.593, 5.492, 18.731], [7.113, 4.643, 20.797], [2.376, 2.489, 17.147], [3.809, 5.097, 16.202], [8.995, 5.776, 18.376], [6.6, 5.975, 14.22], [3.59, 9.634, 13.971], [0.819, 3.116, 15.186], [6.808, 8.216, 14.407], [3.398, 3.75, 13.578], [8.247, 10.413, 14.866], [3.157, 3.273, 15.34], [5.007, 8.195, 12.822], [5.79, 0.558, 16.459], [7.868, 1.356, 17.08], [1.914, 2.488, 19.873], [2.884, 7.883, 12.06]]}, "structure_after_r2SCAN": {"cell_angstrom": [10.5, 10.5, 30.0], "elements": "Si O O Si O O O O O O O O O O Si O O O O Si O Si O Si O O O Si O O Si O Si Si O O O O O Si O O Si Si Si Si Si O O O O O O Si Si O O O Si Si Si Si O O O O O O Si Si O O O O O Hf O O Hf Hf O O O Hf Hf O Hf O Hf O O Hf O O O O O O O O O O Hf Hf O Hf O Hf Hf Hf O O Hf O O O O O O O O Hf O O O O O O Hf O O Hf O Hf Hf O Hf O Hf Hf Hf O O O O Pa O O B B Pa O O O O O O O O Pa O Pa O O Pa O Pa O O O", "tags": "01100000110010110111111101010010011001101110101111100110110000110000011012222112121222122211122222122121112111112111221112112121122211112221212211111111111111111111111111", "positions_angstrom": [[5.218, 5.362, 8.258], [1.13, 6.249, 11.907], [8.01, 3.932, 9.298], [4.324, 3.213, 6.369], [1.137, 1.319, 6.185], [6.629, 0.207, 6.387], [0.399, 10.289, 8.339], [4.559, 6.758, 7.699], [9.648, 5.549, 10.476], [5.436, 10.384, 14.406], [2.836, 3.386, 5.727], [2.194, 7.564, 6.915], [1.07, 8.251, 10.054], [7.838, 1.337, 8.504], [1.222, 2.707, 9.585], [7.771, 6.726, 9.212], [4.456, 1.588, 6.498], [9.231, 9.3, 10.278], [6.888, 6.573, 11.633], [8.3, 1.155, 13.615], [5.443, 5.7, 9.795], [4.656, 9.568, 9.613], [4.118, 10.35, 10.907], [6.342, 2.586, 11.937], [0.028, 6.51, 5.766], [6.137, 6.953, 16.516], [10.154, 7.907, 7.92], [1.246, 7.808, 11.6], [5.563, 3.87, 5.493], [4.366, 4.037, 7.792], [9.823, 3.886, 14.154], [4.326, 9.26, 6.546], [7.028, 4.199, 6.195], [8.707, 5.386, 9.18], [7.952, 8.752, 12.73], [3.38, 8.829, 8.911], [7.637, 2.713, 6.403], [5.781, 8.418, 9.954], [2.98, 1.075, 12.828], [1.472, 2.885, 6.463], [1.312, 4.102, 10.396], [9.198, 0.463, 12.431], [6.468, 6.956, 10.143], [0.607, 7.782, 6.597], [0.353, 4.956, 11.371], [0.201, 0.11, 6.718], [9.223, 9.398, 11.955], [6.292, 4.134, 12.438], [6.595, 9.696, 16.83], [6.797, 1.65, 13.186], [4.421, 3.279, 19.612], [1.792, 2.91, 8.055], [9.182, 0.542, 6.406], [5.993, 5.699, 12.667], [8.441, 2.401, 9.593], [9.522, 5.233, 7.816], [4.865, 2.277, 11.329], [2.314, 1.731, 10.321], [10.381, 8.952, 9.152], [7.81, 1.194, 6.903], [5.103, 0.162, 6.939], [3.623, 8.076, 7.485], [10.101, 2.283, 9.645], [7.553, 2.18, 10.925], [5.194, 0.178, 8.547], [0.514, 9.245, 5.882], [6.644, 5.122, 7.49], [0.252, 3.848, 5.99], [9.777, 5.136, 6.229], [3.535, 1.334, 11.331], [-0.162, 4.104, 12.633], [8.309, 4.967, 5.507], [6.561, 10.707, 20.744], [4.863, 9.496, 22.668], [4.864, 6.777, 22.483], [1.366, 8.031, 24.065], [1.365, 6.778, 22.483], [8.925, 5.137, 14.663], [1.592, 10.129, 16.679], [4.861, 2.776, 24.056], [3.154, 11.214, 20.794], [3.111, 1.483, 24.421], [9.847, 2.102, 19.02], [6.612, 10.614, 22.953], [-0.387, 5.369, 22.971], [1.36, 4.251, 22.674], [6.354, 9.494, 19.0], [6.609, 3.923, 24.491], [8.36, 2.776, 24.059], [8.362, 4.254, 22.678], [4.296, 8.273, 15.27], [1.39, 5.097, 20.307], [4.76, 5.911, 18.694], [6.612, 9.178, 24.487], [1.356, 1.527, 22.47], [8.367, 6.782, 22.489], [8.359, 1.529, 22.47], [1.365, 9.498, 22.667], [6.67, 7.978, 20.306], [-0.39, 3.922, 24.492], [4.861, 1.525, 22.469], [6.969, 2.661, 19.918], [3.112, 5.366, 22.963], [1.3, 1.396, 20.257], [9.74, 8.127, 20.127], [5.974, 4.357, 19.235], [3.114, 9.179, 24.486], [8.378, 6.749, 20.372], [8.795, 9.979, 16.726], [0.117, 2.631, 17.223], [8.935, 3.809, 17.0], [2.857, 8.117, 20.375], [4.864, 8.03, 24.066], [-0.104, 8.957, 17.351], [3.351, 10.919, 15.932], [8.365, 8.073, 15.728], [6.609, 1.481, 24.426], [3.116, 6.734, 24.438], [2.443, 8.426, 17.398], [8.254, 10.307, 18.697], [9.012, 2.489, 14.152], [3.114, 10.614, 22.949], [1.52, 10.64, 18.703], [4.888, 2.753, 15.624], [6.614, 6.735, 24.443], [5.17, 11.167, 18.53], [8.364, 9.5, 22.675], [9.958, 5.399, 20.873], [8.432, 1.255, 20.164], [4.863, 4.25, 22.672], [-0.379, 6.735, 24.446], [1.359, 2.776, 24.058], [4.408, 6.145, 12.345], [4.937, 1.58, 20.34], [4.602, 7.095, 20.334], [-0.143, 0.857, 16.414], [-0.386, 10.616, 22.951], [-0.392, 1.481, 24.426], [8.366, 8.033, 24.072], [4.111, 7.193, 17.03], [6.612, 5.368, 22.968], [6.67, 4.045, 17.291], [3.11, 3.924, 24.487], [-0.382, 9.179, 24.485], [3.24, 5.529, 20.906], [7.908, 5.954, 16.377], [1.547, 9.452, 14.777], [-0.343, 10.874, 20.887], [4.07, 7.448, 12.406], [7.726, 3.159, 17.093], [1.124, 8.376, 19.243], [4.764, 8.4, 18.653], [0.147, 8.695, 12.398], [1.212, 6.302, 18.805], [6.589, 5.451, 20.796], [2.063, 2.711, 17.068], [3.246, 5.607, 16.275], [8.172, 6.174, 18.422], [6.449, 6.289, 14.11], [3.367, 9.773, 13.966], [0.499, 3.654, 15.258], [6.606, 8.514, 14.445], [3.003, 4.072, 13.535], [8.093, 10.575, 14.814], [2.842, 3.751, 15.339], [4.973, 8.391, 12.802], [5.489, 1.039, 16.338], [7.564, 1.834, 16.902], [1.493, 3.268, 19.74], [2.795, 8.054, 12.173]]}, "run_times": ["melt and quench of 2 cells with the learned potential PET-MAD, 64 runs (170 atoms): 2,174 to 5,826 s each on 4 vCPUs (AMD EPYC, Intel Xeon).", "r²SCAN relaxation, 128 runs (170 atoms): 224 to 2,794 s each on 16 vCPUs (AMD EPYC, Intel Xeon).", "HSE06 single point, 4 runs (170 atoms): 547 to 1,471 s each on 16 vCPUs (AMD EPYC, Intel Xeon)."]}